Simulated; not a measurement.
{"material": "amorphous Si₀.₉Y₀.₁O₁.₉₅ on Ge", "family": "amorphous insulators on silicon, germanium and other cubic channels", "design": {"channel": "Ge", "host": "Si", "guest": "Y", "share": 0.1, "nitrogen": 0}, "what": "one periodic stack of amorphous Si₀.₉Y₀.₁O₁.₉₅ and Ge(001), with two interfaces", "formula": "Y4Ge88O104Si41", "method": "A stack is periodic, with two abrupt interfaces on Ge(001), and has no native oxide, interlayer, hydrogen or fixed charge. The insulator has just enough extra anions to take the electrons of the faces' cut bonds. The insulator was melted and quenched between the faces by the learned potential PET-MAD, with every mass set to 25 u, under restraints that keep the channel whole, its back bonds free of anions, the anions apart and the film unpolarised. Then r²SCAN relaxed it for up to about eight steps at one k-point, with the channel's inner planes held, and lined up the two sides by the potentials at their atoms. The insulator's edges are medians over 6 cells of the glass alone, which PET-MAD quenched and r²SCAN relaxed. They are from PBE0 with 1/ε∞ of exact exchange, in one snapshot of PET-MAD's zero-point and 300 K vibrations. The channel's edges are HSE06's at r²SCAN's lattice, with the valence edge raised as spin–orbit coupling raises r²SCAN's. The code is our DFT code, but for the channel's lattice and spin–orbit shift and the glass's ε∞, which are VASP's.", "check_against_measurements": {"summary": "This method failed its check, against internal photoemission from one group on 12 channels and photoemission from seven groups on silicon. Between channels, a change in the insulator's conduction edge over the channel's valence edge was 0.68 eV off (root mean square), where 0.5 was allowed and predicting no change gives 0.70. A change of insulator was 0.69 eV off for electrons, against 0.64, and 0.87 for holes, against 0.92. Without silica, both were about twice as far off as predicting no change. Against internal photoemission, the conduction edges of insulators other than silica lay 0.5 eV too low on silicon, on average, and 0.5 eV too high on germanium. Barriers for holes were 0.7 eV too high on average, and Al₂O₃'s and HfO₂'s on silicon 0.9 to 2.3 eV too high. Nine of the alloy channels weren't compared, SiGe among them. The channel's gap, which the barrier for electrons subtracts, is unchecked, as are the density, the permittivity and the bonds.", "properties": {}}, "caveats": ["The potential feels no long-range field, and it sets where the ions near the interface end up, and so the interface's dipole. Melting eight pairs again in r²SCAN moved their mean barriers by up to 0.7 eV, and the standard errors leave that out.", "A stack has a gap if r²SCAN gives it over 0.3 eV at its one k-point. The others are averaged in, and the mean is unsound if they are the majority.", "By our own rule, a cell is partly crystallised if its cations' strongest Bragg peak is over half a perfect crystal's. Glassy ones have 0.15 to 0.4 of it, and some lie between.", "The hybrid's gaps of these glasses can miss those of real films by about 2 eV either way. Silica's is 9.9 eV against a measured 8.9 (Afanas'ev and Stesmans, 2000)."], "this_stack": {"electron_barrier_ev": 3.608, "hole_barrier_ev": 4.636, "r2scan_gap_at_one_k_point_ev": 0.457}, "mean_of_all_stacks": {"electron_barrier_ev": 4.234, "hole_barrier_ev": 4.007, "percent_with_a_gap": 60.0}, "partly_crystallised": false, "strongest_bragg_peak_of_the_cations": 0.22, "mean_atom_of_the_channel_faces": {"bonds_to_insulator_anions": 2.125, "bonds_to_insulator_cations": 0.0, "bonds_along_the_face": 0.0, "share_with_under_four_bonds": 0.188}, "largest_force_left_ev_angstrom": 0.116, "quench_ps": 13.8, "structure_from_learned_potential": {"lattice_angstrom": [[11.361, 0.0, 0.0], [0.0, 11.361, 0.0], [0.0, 0.0, 32.858]], "sites_fractional": [["Ge", 0.0602, 0.0233, 0.427], ["Ge", 0.2598, 0.2348, 0.4245], ["Ge", 0.9796, 0.4877, 0.428], ["Ge", 0.3036, 0.7488, 0.4418], ["Ge", 0.4797, 0.977, 0.4419], ["Ge", 0.7781, 0.2726, 0.4292], ["Ge", 0.5306, 0.565, 0.4703], ["Ge", 0.7416, 0.7434, 0.4262], ["Ge", 0.1347, 0.3808, 0.3895], ["Ge", 0.3902, 0.1119, 0.3837], ["Ge", 0.152, 0.8575, 0.3894], ["Ge", 0.4048, 0.6051, 0.3929], ["Ge", 0.603, 0.3952, 0.3967], ["Ge", 0.8924, 0.1216, 0.3899], ["Ge", 0.6187, 0.8833, 0.3891], ["Ge", 0.8724, 0.6244, 0.3838], ["Ge", 0.006, 0.2558, 0.3461], ["Ge", 0.2511, 0.9977, 0.3442], ["Ge", 0.004, 0.755, 0.3462], ["Ge", 0.2575, 0.5081, 0.3475], ["Ge", 0.5074, 0.2552, 0.347], ["Ge", 0.7534, 0.0039, 0.3475], ["Ge", 0.4992, 0.7509, 0.3468], ["Ge", 0.7425, 0.493, 0.3466], ["Ge", 0.125, 0.125, 0.3025], ["Ge", 0.375, 0.375, 0.3025], ["Ge", 0.125, 0.625, 0.3025], ["Ge", 0.375, 0.875, 0.3025], ["Ge", 0.625, 0.125, 0.3025], ["Ge", 0.875, 0.375, 0.3025], ["Ge", 0.625, 0.625, 0.3025], ["Ge", 0.875, 0.875, 0.3025], ["Ge", 0.0, 0.0, 0.2593], ["Ge", 0.25, 0.25, 0.2593], ["Ge", 0.0, 0.5, 0.2593], ["Ge", 0.25, 0.75, 0.2593], ["Ge", 0.5, 0.0, 0.2593], ["Ge", 0.75, 0.25, 0.2593], ["Ge", 0.5, 0.5, 0.2593], ["Ge", 0.75, 0.75, 0.2593], ["Ge", 0.125, 0.375, 0.2161], ["Ge", 0.375, 0.125, 0.2161], ["Ge", 0.125, 0.875, 0.2161], ["Ge", 0.375, 0.625, 0.2161], ["Ge", 0.625, 0.375, 0.2161], ["Ge", 0.875, 0.125, 0.2161], ["Ge", 0.625, 0.875, 0.2161], ["Ge", 0.875, 0.625, 0.2161], ["Ge", 0.0, 0.25, 0.1729], ["Ge", 0.25, 0.0, 0.1729], ["Ge", 0.0, 0.75, 0.1729], ["Ge", 0.25, 0.5, 0.1729], ["Ge", 0.5, 0.25, 0.1729], ["Ge", 0.75, 0.0, 0.1729], ["Ge", 0.5, 0.75, 0.1729], ["Ge", 0.75, 0.5, 0.1729], ["Ge", 0.125, 0.125, 0.1297], ["Ge", 0.375, 0.375, 0.1297], ["Ge", 0.125, 0.625, 0.1297], ["Ge", 0.375, 0.875, 0.1297], ["Ge", 0.625, 0.125, 0.1297], ["Ge", 0.875, 0.375, 0.1297], ["Ge", 0.625, 0.625, 0.1297], ["Ge", 0.875, 0.875, 0.1297], ["Ge", 0.0041, 0.9949, 0.0863], ["Ge", 0.2626, 0.2412, 0.0864], ["Ge", 0.0089, 0.4938, 0.0877], ["Ge", 0.2543, 0.7513, 0.084], ["Ge", 0.5024, 0.9975, 0.084], ["Ge", 0.7495, 0.2499, 0.0872], ["Ge", 0.5017, 0.4977, 0.0835], ["Ge", 0.7475, 0.7484, 0.0841], ["Ge", 0.132, 0.3635, 0.0458], ["Ge", 0.3671, 0.1056, 0.0386], ["Ge", 0.1273, 0.8747, 0.0393], ["Ge", 0.3754, 0.6257, 0.0392], ["Ge", 0.6262, 0.3629, 0.0401], ["Ge", 0.8767, 0.1222, 0.0471], ["Ge", 0.621, 0.8676, 0.0373], ["Ge", 0.8805, 0.6144, 0.0465], ["Ge", 0.0043, 0.2382, 0.0032], ["Ge", 0.1752, 0.014, 0.9834], ["Ge", 0.9881, 0.7454, 0.002], ["Ge", 0.2578, 0.481, 0.9991], ["Ge", 0.5242, 0.2111, 0.9964], ["Ge", 0.7448, 0.0143, 0.0017], ["Ge", 0.5035, 0.7331, 0.9888], ["Ge", 0.7928, 0.4612, 0.0035], ["O", 0.6879, 0.0334, 0.8363], ["O", 0.3367, 0.9484, 0.7391], ["O", 0.1194, 0.5895, 0.5425], ["O", 0.501, 0.0155, 0.9115], ["O", 0.1491, 0.1405, 0.4457], ["O", 0.4988, 0.268, 0.9461], ["O", 0.7274, 0.2478, 0.9066], ["O", 0.9058, 0.3622, 0.9853], ["O", 0.3572, 0.6273, 0.7957], ["O", 0.8438, 0.9579, 0.5244], ["O", 0.9391, 0.3655, 0.78], ["Si", 0.4579, 0.2938, 0.6445], ["Si", 0.6643, 0.3795, 0.697], ["O", 0.678, 0.5278, 0.6937], ["O", 0.8334, 0.6719, 0.6588], ["Si", 0.3556, 0.1617, 0.5828], ["O", 0.197, 0.3208, 0.6758], ["Si", 0.3317, 0.6024, 0.7477], ["O", 0.7704, 0.9634, 0.7622], ["O", 0.7648, 0.1877, 0.4908], ["O", 0.9101, 0.2387, 0.847], ["O", 0.8316, 0.6589, 0.8151], ["O", 0.8821, 0.3767, 0.4471], ["Si", 0.2094, 0.2052, 0.8673], ["O", 0.4469, 0.8273, 0.686], ["Si", 0.9678, 0.1059, 0.8463], ["O", 0.3507, 0.4073, 0.903], ["Si", 0.9184, 0.7085, 0.621], ["Si", 0.8253, 0.0984, 0.5273], ["O", 0.9109, 0.0406, 0.8864], ["O", 0.6076, 0.3613, 0.7405], ["O", 0.9596, 0.5858, 0.6003], ["Si", 0.6674, 0.5749, 0.9279], ["Si", 0.6733, 0.2403, 0.5294], ["O", 0.9481, 0.8207, 0.7724], ["O", 0.3595, 0.173, 0.5339], ["O", 0.8689, 0.4553, 0.8549], ["O", 0.483, 0.291, 0.8008], ["O", 0.4033, 0.4443, 0.9803], ["O", 0.3692, 0.4019, 0.6332], ["Y", 0.6747, 0.0743, 0.9003], ["Si", 0.8536, 0.6016, 0.8592], ["O", 0.7842, 0.3129, 0.6905], ["O", 0.4628, 0.5852, 0.7256], ["O", 0.0094, 0.9776, 0.4757], ["O", 0.2784, 0.7238, 0.7285], ["O", 0.9828, 0.4014, 0.5542], ["O", 0.4291, 0.707, 0.4811], ["O", 0.9822, 0.0035, 0.7267], ["O", 0.6959, 0.1087, 0.5523], ["O", 0.5325, 0.6564, 0.6488], ["Si", 0.6145, 0.2818, 0.7816], ["O", 0.4754, 0.2183, 0.6027], ["O", 0.3846, 0.7959, 0.6096], ["O", 0.3949, 0.7625, 0.9514], ["Si", 0.8594, 0.349, 0.8185], ["Si", 0.0548, 0.5084, 0.5765], ["O", 0.9775, 0.4328, 0.6833], ["O", 0.7374, 0.6212, 0.8876], ["Y", 0.6941, 0.8775, 0.5725], ["Si", 0.7762, 0.6448, 0.7012], ["O", 0.2995, 0.9042, 0.8955], ["O", 0.4912, 0.1176, 0.4668], ["Si", 0.3171, 0.8912, 0.5819], ["O", 0.9355, 0.7485, 0.9555], ["Si", 0.4752, 0.8101, 0.5137], ["Si", 0.2698, 0.2204, 0.7024], ["O", 0.3537, 0.8554, 0.8111], ["O", 0.0477, 0.0, 0.6489], ["Y", 0.063, 0.462, 0.7418], ["Si", 0.3183, 0.8439, 0.7067], ["Si", 0.4315, 0.2169, 0.4946], ["O", 0.3391, 0.9035, 0.444], ["O", 0.344, 0.2966, 0.4668], ["O", 0.9572, 0.1795, 0.9491], ["O", 0.1935, 0.7158, 0.4782], ["O", 0.5586, 0.4864, 0.9187], ["Si", 0.9112, 0.9564, 0.7663], ["Si", 0.8891, 0.3072, 0.571], ["Y", 0.8735, 0.3353, 0.9159], ["Si", 0.1205, 0.881, 0.6382], ["O", 0.8657, 0.6243, 0.7372], ["O", 0.1763, 0.7262, 0.8376], ["Si", 0.3179, 0.77, 0.9102], ["O", 0.6421, 0.1495, 0.7679], ["O", 0.1067, 0.1158, 0.854], ["Si", 0.2337, 0.3561, 0.629], ["Si", 0.318, 0.7274, 0.8277], ["O", 0.1452, 0.1614, 0.9957], ["Si", 0.0828, 0.6586, 0.501], ["O", 0.151, 0.451, 0.6073], ["O", 0.8465, 0.7898, 0.5907], ["O", 0.2486, 0.4951, 0.7391], ["O", 0.5795, 0.3471, 0.6598], ["O", 0.0175, 0.5626, 0.4727], ["Si", 0.9132, 0.317, 0.6688], ["O", 0.5717, 0.7626, 0.5447], ["Si", 0.9278, 0.6817, 0.7787], ["O", 0.7189, 0.3331, 0.8103], ["Si", 0.5604, 0.6349, 0.6962], ["O", 0.976, 0.6551, 0.8771], ["Si", 0.3628, 0.021, 0.9139], ["O", 0.6629, 0.6435, 0.4569], ["O", 0.991, 0.7659, 0.5123], ["O", 0.0639, 0.9743, 0.9465], ["O", 0.9214, 0.176, 0.551], ["Si", 0.405, 0.9571, 0.7824], ["O", 0.7535, 0.334, 0.5538], ["O", 0.3948, 0.2073, 0.6779], ["O", 0.2633, 0.2706, 0.8275], ["O", 0.5992, 0.8783, 0.6265], ["O", 0.5456, 0.9428, 0.778], ["O", 0.623, 0.6759, 0.9589], ["O", 0.9749, 0.1957, 0.6826], ["O", 0.9492, 0.0361, 0.805], ["O", 0.3805, 0.7024, 0.8719], ["Si", 0.6627, 0.02, 0.7889], ["Si", 0.0457, 0.0766, 0.6908], ["Si", 0.2105, 0.4297, 0.9071], ["O", 0.3004, 0.2525, 0.749], ["O", 0.5496, 0.2864, 0.5135], ["O", 0.1596, 0.5195, 0.8738], ["O", 0.2232, 0.874, 0.6721], ["O", 0.3559, 0.8643, 0.5353], ["O", 0.1751, 0.475, 0.9525], ["Si", 0.9441, 0.0417, 0.9351], ["O", 0.0342, 0.7694, 0.6406], ["O", 0.6621, 0.7253, 0.7128], ["O", 0.3543, 0.0247, 0.594], ["O", 0.315, 0.0221, 0.9612], ["Si", 0.4949, 0.7956, 0.6405], ["O", 0.8908, 0.3052, 0.6195], ["O", 0.0434, 0.6068, 0.7822], ["Si", 0.3571, 0.2259, 0.7937], ["O", 0.3101, 0.1362, 0.891], ["O", 0.1814, 0.1092, 0.7025], ["Si", 0.4557, 0.4009, 0.9363], ["O", 0.8171, 0.99, 0.9524], ["O", 0.1776, 0.8829, 0.5925], ["O", 0.8311, 0.8327, 0.4584], ["O", 0.6389, 0.1117, 0.9796], ["Si", 0.1192, 0.6568, 0.8761], ["O", 0.3741, 0.0861, 0.8002], ["O", 0.5442, 0.9084, 0.4864], ["O", 0.7704, 0.4957, 0.9499], ["O", 0.1858, 0.7127, 0.9162], ["O", 0.1461, 0.3045, 0.8965], ["Si", 0.924, 0.8749, 0.4917], ["O", 0.2432, 0.2351, 0.6012]]}, "structure_after_r2scan": {"lattice_angstrom": [[11.361, 0.0, 0.0], [0.0, 11.361, 0.0], [0.0, 0.0, 32.858]], "sites_fractional": [["Ge", 0.0529, 0.0254, 0.4292], ["Ge", 0.2527, 0.2351, 0.4253], ["Ge", 0.9745, 0.4894, 0.4295], ["Ge", 0.2945, 0.7465, 0.4437], ["Ge", 0.4751, 0.9753, 0.4442], ["Ge", 0.7741, 0.2794, 0.4256], ["Ge", 0.5197, 0.565, 0.4691], ["Ge", 0.7364, 0.7404, 0.4281], ["Ge", 0.1296, 0.3815, 0.3911], ["Ge", 0.3863, 0.1116, 0.3865], ["Ge", 0.1421, 0.8627, 0.389], ["Ge", 0.3932, 0.6089, 0.3924], ["Ge", 0.6001, 0.3933, 0.3933], ["Ge", 0.8859, 0.1205, 0.3897], ["Ge", 0.6149, 0.8818, 0.3923], ["Ge", 0.8687, 0.6243, 0.3853], ["Ge", 0.0037, 0.2549, 0.3468], ["Ge", 0.2512, 0.998, 0.345], ["Ge", 0.0015, 0.7517, 0.3461], ["Ge", 0.2535, 0.5046, 0.347], ["Ge", 0.5029, 0.2505, 0.3464], ["Ge", 0.7485, 0.9997, 0.3479], ["Ge", 0.4977, 0.7507, 0.3477], ["Ge", 0.7432, 0.4926, 0.3462], ["Ge", 0.125, 0.125, 0.3025], ["Ge", 0.375, 0.375, 0.3025], ["Ge", 0.125, 0.625, 0.3025], ["Ge", 0.375, 0.875, 0.3025], ["Ge", 0.625, 0.125, 0.3025], ["Ge", 0.875, 0.375, 0.3025], ["Ge", 0.625, 0.625, 0.3025], ["Ge", 0.875, 0.875, 0.3025], ["Ge", 0.0, 0.0, 0.2593], ["Ge", 0.25, 0.25, 0.2593], ["Ge", 0.0, 0.5, 0.2593], ["Ge", 0.25, 0.75, 0.2593], ["Ge", 0.5, 0.0, 0.2593], ["Ge", 0.75, 0.25, 0.2593], ["Ge", 0.5, 0.5, 0.2593], ["Ge", 0.75, 0.75, 0.2593], ["Ge", 0.125, 0.375, 0.2161], ["Ge", 0.375, 0.125, 0.2161], ["Ge", 0.125, 0.875, 0.2161], ["Ge", 0.375, 0.625, 0.2161], ["Ge", 0.625, 0.375, 0.2161], ["Ge", 0.875, 0.125, 0.2161], ["Ge", 0.625, 0.875, 0.2161], ["Ge", 0.875, 0.625, 0.2161], ["Ge", 0.0, 0.25, 0.1729], ["Ge", 0.25, 0.0, 0.1729], ["Ge", 0.0, 0.75, 0.1729], ["Ge", 0.25, 0.5, 0.1729], ["Ge", 0.5, 0.25, 0.1729], ["Ge", 0.75, 0.0, 0.1729], ["Ge", 0.5, 0.75, 0.1729], ["Ge", 0.75, 0.5, 0.1729], ["Ge", 0.125, 0.125, 0.1297], ["Ge", 0.375, 0.375, 0.1297], ["Ge", 0.125, 0.625, 0.1297], ["Ge", 0.375, 0.875, 0.1297], ["Ge", 0.625, 0.125, 0.1297], ["Ge", 0.875, 0.375, 0.1297], ["Ge", 0.625, 0.625, 0.1297], ["Ge", 0.875, 0.875, 0.1297], ["Ge", 0.001, 0.9961, 0.0869], ["Ge", 0.2604, 0.2428, 0.087], ["Ge", 0.0063, 0.4963, 0.0883], ["Ge", 0.2501, 0.7549, 0.0848], ["Ge", 0.5003, 0.9995, 0.0849], ["Ge", 0.7465, 0.2524, 0.0876], ["Ge", 0.5001, 0.4983, 0.084], ["Ge", 0.7465, 0.7481, 0.0848], ["Ge", 0.125, 0.3627, 0.0473], ["Ge", 0.3574, 0.1006, 0.0406], ["Ge", 0.1231, 0.8779, 0.0393], ["Ge", 0.3686, 0.6258, 0.041], ["Ge", 0.6194, 0.362, 0.0398], ["Ge", 0.8718, 0.1227, 0.0478], ["Ge", 0.6162, 0.8662, 0.0383], ["Ge", 0.8771, 0.6144, 0.0464], ["Ge", 0.9971, 0.2393, 0.0044], ["Ge", 0.172, 0.0215, 0.9861], ["Ge", 0.9772, 0.7517, 0.0026], ["Ge", 0.2522, 0.4788, 0.0023], ["Ge", 0.5118, 0.2071, 0.9993], ["Ge", 0.7359, 0.0153, 0.004], ["Ge", 0.4916, 0.7341, 0.9908], ["Ge", 0.786, 0.4617, 0.0055], ["O", 0.6737, 0.0393, 0.8383], ["O", 0.3195, 0.9516, 0.7405], ["O", 0.1063, 0.5902, 0.5444], ["O", 0.4873, 0.0152, 0.9095], ["O", 0.1456, 0.1383, 0.4475], ["O", 0.486, 0.2611, 0.9483], ["O", 0.7169, 0.2479, 0.9105], ["O", 0.9006, 0.3658, 0.9871], ["O", 0.3363, 0.6334, 0.7969], ["O", 0.8341, 0.9585, 0.5262], ["O", 0.9206, 0.3678, 0.782], ["Si", 0.4362, 0.2936, 0.647], ["Si", 0.6447, 0.3828, 0.6984], ["O", 0.6571, 0.5309, 0.6945], ["O", 0.8194, 0.6699, 0.6613], ["Si", 0.3358, 0.1638, 0.5841], ["O", 0.1756, 0.3221, 0.6777], ["Si", 0.3132, 0.608, 0.7488], ["O", 0.7499, 0.9662, 0.7646], ["O", 0.755, 0.1861, 0.4928], ["O", 0.8919, 0.2383, 0.8486], ["O", 0.822, 0.6631, 0.8188], ["O", 0.8756, 0.3769, 0.4472], ["Si", 0.1933, 0.2079, 0.8688], ["O", 0.4273, 0.8342, 0.6861], ["Si", 0.9518, 0.1065, 0.8478], ["O", 0.3395, 0.404, 0.906], ["Si", 0.8993, 0.7092, 0.6224], ["Si", 0.8125, 0.0983, 0.5295], ["O", 0.9012, 0.0402, 0.8885], ["O", 0.5928, 0.3656, 0.7427], ["O", 0.9415, 0.5882, 0.6009], ["Si", 0.655, 0.5721, 0.9305], ["Si", 0.6616, 0.2392, 0.53], ["O", 0.928, 0.8226, 0.7729], ["O", 0.3428, 0.1805, 0.5356], ["O", 0.8524, 0.4552, 0.8567], ["O", 0.4633, 0.296, 0.8018], ["O", 0.3951, 0.4377, 0.9831], ["O", 0.348, 0.4019, 0.6356], ["Y", 0.6621, 0.0753, 0.9029], ["Si", 0.8394, 0.6011, 0.8622], ["O", 0.7645, 0.3178, 0.6908], ["O", 0.4455, 0.5913, 0.7275], ["O", 0.0018, 0.9785, 0.4776], ["O", 0.2606, 0.7285, 0.729], ["O", 0.9676, 0.4025, 0.5552], ["O", 0.4152, 0.703, 0.4834], ["O", 0.9589, 0.0071, 0.7279], ["O", 0.682, 0.1083, 0.554], ["O", 0.5102, 0.6602, 0.6497], ["Si", 0.5958, 0.2849, 0.7834], ["O", 0.4545, 0.2172, 0.6057], ["O", 0.3604, 0.7979, 0.6111], ["O", 0.3822, 0.7637, 0.9532], ["Si", 0.8411, 0.3494, 0.8205], ["Si", 0.0376, 0.5101, 0.5777], ["O", 0.9583, 0.4362, 0.6857], ["O", 0.7218, 0.6206, 0.8898], ["Y", 0.6735, 0.8761, 0.5719], ["Si", 0.7562, 0.6465, 0.7028], ["O", 0.2818, 0.9053, 0.8974], ["O", 0.4811, 0.1121, 0.4722], ["Si", 0.2955, 0.8922, 0.5822], ["O", 0.9047, 0.7687, 0.9596], ["Si", 0.4581, 0.8062, 0.5162], ["Si", 0.2476, 0.2219, 0.7044], ["O", 0.3287, 0.8606, 0.8131], ["O", 0.0261, 0.0032, 0.6501], ["Y", 0.0481, 0.4599, 0.7433], ["Si", 0.2994, 0.8492, 0.7073], ["Si", 0.4202, 0.2171, 0.4965], ["O", 0.335, 0.899, 0.4445], ["O", 0.3369, 0.2963, 0.4674], ["O", 0.9473, 0.1817, 0.9504], ["O", 0.1814, 0.7136, 0.4792], ["O", 0.5481, 0.4812, 0.922], ["Si", 0.8908, 0.9585, 0.7677], ["Si", 0.8743, 0.3082, 0.5724], ["Y", 0.863, 0.336, 0.9181], ["Si", 0.0997, 0.8845, 0.6393], ["O", 0.8377, 0.6259, 0.7408], ["O", 0.1558, 0.726, 0.8408], ["Si", 0.3027, 0.772, 0.9125], ["O", 0.6201, 0.1519, 0.7699], ["O", 0.0909, 0.1198, 0.8545], ["Si", 0.2127, 0.3568, 0.6308], ["Si", 0.2968, 0.7312, 0.8296], ["O", 0.1401, 0.1711, 0.9942], ["Si", 0.0704, 0.6596, 0.5028], ["O", 0.1304, 0.4526, 0.6096], ["O", 0.8237, 0.7898, 0.593], ["O", 0.2326, 0.4989, 0.7401], ["O", 0.5565, 0.348, 0.6627], ["O", 0.0007, 0.5653, 0.4752], ["Si", 0.8945, 0.3214, 0.6701], ["O", 0.5484, 0.7554, 0.5487], ["Si", 0.9098, 0.6837, 0.7798], ["O", 0.7001, 0.3338, 0.8128], ["Si", 0.5406, 0.639, 0.6968], ["O", 0.9611, 0.6494, 0.8825], ["Si", 0.3495, 0.0223, 0.9138], ["O", 0.6523, 0.6465, 0.4595], ["O", 0.9831, 0.7692, 0.5151], ["O", 0.0537, 0.9782, 0.951], ["O", 0.9075, 0.1753, 0.5543], ["Si", 0.3843, 0.9606, 0.7845], ["O", 0.7395, 0.3338, 0.5552], ["O", 0.3731, 0.2079, 0.6807], ["O", 0.2463, 0.2762, 0.8295], ["O", 0.5772, 0.8812, 0.6257], ["O", 0.5254, 0.9449, 0.7823], ["O", 0.6094, 0.6727, 0.9615], ["O", 0.9536, 0.1992, 0.6843], ["O", 0.932, 0.0358, 0.8067], ["O", 0.3621, 0.705, 0.8734], ["Si", 0.643, 0.0235, 0.7915], ["Si", 0.0236, 0.0795, 0.6921], ["Si", 0.2, 0.429, 0.9104], ["O", 0.2763, 0.2564, 0.7511], ["O", 0.5374, 0.2872, 0.5155], ["O", 0.1491, 0.5203, 0.8775], ["O", 0.2017, 0.8792, 0.6735], ["O", 0.3367, 0.8619, 0.5362], ["O", 0.1677, 0.4746, 0.9559], ["Si", 0.9346, 0.0432, 0.9373], ["O", 0.0142, 0.7724, 0.642], ["O", 0.6426, 0.7295, 0.7126], ["O", 0.3335, 0.0257, 0.5938], ["O", 0.3085, 0.0248, 0.9614], ["Si", 0.4735, 0.7992, 0.6406], ["O", 0.8758, 0.3106, 0.6209], ["O", 0.0268, 0.61, 0.7811], ["Si", 0.3375, 0.2305, 0.7951], ["O", 0.2945, 0.1373, 0.8915], ["O", 0.1586, 0.1114, 0.7049], ["Si", 0.4453, 0.3948, 0.9389], ["O", 0.8061, 0.9956, 0.9544], ["O", 0.1562, 0.8861, 0.5935], ["O", 0.8244, 0.8314, 0.4604], ["O", 0.6248, 0.1067, 0.9821], ["Si", 0.1042, 0.6559, 0.88], ["O", 0.3542, 0.0907, 0.8015], ["O", 0.5332, 0.9032, 0.4905], ["O", 0.7612, 0.4967, 0.9521], ["O", 0.1709, 0.7141, 0.9196], ["O", 0.1323, 0.3058, 0.8991], ["Si", 0.9157, 0.8767, 0.4936], ["O", 0.223, 0.2355, 0.6032]]}, "definitions": "The barrier for holes is the channel's valence edge less the insulator's, and that for electrons is the insulator's conduction edge less the channel's. By our own rule, the glass's valence edge passes over one filled level for every 20 anions, which in oxides usually puts it 0.2 to 0.7 eV under the highest, and with nitrogen can put it further. Its conduction edge passes over up to as many empty levels that are spread over fewer than ten atoms.", "run_times": ["r²SCAN and HSE06 on the channel's crystal in our DFT code (8 atoms): 44 s on 16 vCPUs (Intel Xeon).", "melt, quench and vibrations of the glass with PET-MAD, 6 runs (115 atoms): 2,351 to 2,452 s each on 4 vCPUs (AMD EPYC).", "r²SCAN relaxation of the glass in our DFT code, 6 runs (115 atoms): 103 to 440 s each on 16 vCPUs (AMD EPYC).", "levels of the glass in our DFT code, once with HSE06 and twice with dielectric-dependent PBE0, 6 runs (115 atoms): 226 to 365 s each on 16 vCPUs (AMD EPYC).", "melt and quench of the insulator on the channel with PET-MAD, 10 runs (237 atoms): 557 to 1,557 s each on 16 vCPUs (AMD EPYC, Intel Xeon).", "r²SCAN relaxation of the stack in our DFT code, 10 runs (237 atoms): 223 to 497 s each on 16 vCPUs (AMD EPYC, Intel Xeon)."]}